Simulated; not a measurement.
{"material": "amorphous SiO₂/largely crystalline HfO₂ with an oxide layer of 50% Mg and 50% U", "family": "dipole layers between amorphous silica and largely crystalline hafnia", "design": {"dopant": "U", "codopant": "Mg", "share": 50}, "added_cations_1e14_per_cm2": {"Mg": 3.63, "U": 3.63}, "method": "Learned potentials made this structure. NEP89 quenched the two films, and PET-MAD relaxed them, and then, with every mass set to 25 u, melted the middle of the stack at 5000 K, held it at 3200 K for 4.5 ps, cooled it to 1400 K in 9 ps and then to 100 K, and relaxed it. r²SCAN at 500 eV (PAW, Γ point, dipole correction) then relaxed it for up to 12 steps, towards 0.12 eV/Å. Atoms tagged 0 stayed where the potentials put them, and those tagged 2 moved as one body. The undoped stacks' and crystalline oxides' values were calculated beforehand in the DFT code, with the same PAW files. A threshold shift is the vacuum step of a blank, which is the same stack with a layer of HfO₂, less this stack's.", "check_against_measurements": "This method missed its check: for six elements, differences between mean shifts were 0.32 V off, where 0.25 was allowed and predicting no change gives 0.44. That supports a large change's direction, and not its size. The other quantities are unchecked. No measured shift was compared for U.", "limits": "There is no silicon channel, gate metal or fixed charge, and the layer was put at the interface by hand. The potentials have no explicit long-range electrostatics. PET-MAD's energies favour large dipoles more than r²SCAN's do, so it probably exaggerates differences between layers. The slab's free faces can set its gap. The melt's height is fixed by an assumed volume for each oxide, which the added thickness mostly repeats.", "note": "This is one small glass. Its step scatters from glass to glass by 0.6 to 1.2 V, depending on the layer, so only the mean of many is a prediction. A state's shares are as the DFT code divides it among the atoms, and another division would give other shares.", "zero_of_the_shifts": "The blank only adds HfO₂ to HfO₂, which should shift nothing, yet its vacuum step lies 0.26 ± 0.05 V from that of the stack with no layer, for an unknown cause. So the zero of these shifts is unsure by about that much, and those from the blank were mostly more negative than the measured ones.", "threshold_shift_of_all_cells_V": {"mean": -0.366, "standard_error": 0.068, "cells": 126, "mean_from_the_stack_with_no_layer": -0.092}, "r2SCAN": {"vacuum_step_hafnia_less_silica_eV": -1.716, "slab_gap_eV": 0.684, "highest_filled_state_shares": {"Si": 0.03, "O": 0.94, "Hf": 0.0, "Mg": 0.02, "U": 0.01}, "lowest_empty_state_shares": {"Si": 0.0, "O": 0.11, "Hf": 0.0, "Mg": 0.0, "U": 0.89}, "threshold_shift_V": 0.297, "largest_force_left_eV_per_angstrom": 0.116, "dopants": {"Mg": {"effective_coordination_number": 4.15, "oxygen_bond_angstrom": 2.03, "share_of_its_oxygens_on_Si": 0.65, "share_of_its_oxygens_on_Hf": 0.47}, "U": {"effective_coordination_number": 3.67, "oxygen_bond_angstrom": 1.97, "share_of_its_oxygens_on_Si": 0.29, "share_of_its_oxygens_on_Hf": 0.41}}, "Si_O_Si_bridges": 37, "oxygens_on_one_Si": 22, "O_O_bonds": 0}, "structure_from_the_learned_potentials": {"cell_angstrom": [10.5, 10.5, 29.0], "elements": "Si O O Si Si Si Si O O Si Si O Si O O O O O O Si O O Si O O O O Si O Si O Si O O O O O O Si O O O Si O Si O Si Si O Si O Si Si O O Si O O O O O O O Si O Si O O O O O O O O O Hf Hf Hf O O O Hf O Hf O Hf O Hf Hf Hf O O O Hf O O Hf Hf O O Hf Hf O O O Hf O O Hf O O Hf O O O O O Hf Hf O O Hf O O Hf O O Hf Hf O O O O O O O O O O O Hf O O O Mg U O O O Mg Mg O O O O O U U O U O Mg O O O O O O", "tags": "000110000011010101110110011001011111011101001111100011011110010010101010121212222212222122112112112121211122111211212122112212222111211211211122111111111111111111111111", "positions_angstrom": [[0.76, 0.581, 5.742], [4.452, 4.374, 7.908], [8.65, 3.185, 6.631], [4.253, 1.764, 10.881], [0.283, 7.192, 10.586], [4.683, 7.5, 6.441], [5.706, 1.906, 5.834], [0.191, 9.733, 6.449], [2.17, 0.05, 5.089], [8.631, 1.666, 6.042], [7.636, 7.516, 10.6], [7.158, 6.974, 9.142], [9.533, 9.768, 7.591], [2.92, 9.211, 13.279], [4.379, 6.017, 5.829], [0.11, 5.636, 11.159], [1.183, 1.844, 6.667], [10.323, 2.002, 10.553], [9.944, 6.451, 13.711], [6.301, 3.503, 14.626], [5.341, 3.475, 5.57], [5.945, 10.295, 9.046], [6.544, 6.076, 13.118], [3.704, 10.429, 7.344], [3.813, 7.754, 7.797], [5.529, 1.258, 16.609], [1.244, 7.342, 9.27], [9.352, 4.511, 7.235], [2.787, 3.875, 5.931], [0.32, 5.364, 12.811], [4.206, 8.718, 5.451], [5.314, 9.645, 19.165], [10.216, 10.112, 9.025], [7.162, 10.049, 15.598], [4.707, 3.589, 14.534], [8.258, 0.435, 10.558], [7.197, 1.58, 5.292], [0.502, 10.357, 11.461], [3.438, 4.18, 9.146], [7.317, 6.406, 11.732], [8.646, 0.603, 7.284], [4.189, 3.338, 10.359], [1.56, 3.396, 6.878], [2.054, 3.38, 8.424], [2.964, 7.332, 9.211], [4.943, 6.231, 12.946], [6.151, 0.778, 15.188], [3.828, 9.735, 14.547], [3.412, 8.368, 10.319], [7.62, 7.162, 7.59], [9.89, 1.242, 5.049], [4.726, 0.668, 8.375], [6.708, 10.436, 10.48], [1.025, 7.929, 11.858], [8.622, 8.436, 7.587], [9.894, 0.452, 10.385], [9.263, 7.771, 10.481], [3.696, 1.073, 9.516], [5.729, 1.091, 11.214], [9.582, 4.357, 8.831], [0.354, 4.46, 6.6], [6.846, 8.894, 11.019], [4.675, 0.869, 5.115], [4.265, 4.461, 6.284], [6.947, 2.01, 14.482], [3.661, 10.243, 5.719], [3.133, 5.71, 9.59], [8.454, 5.859, 7.006], [1.899, 5.595, 13.033], [5.608, 1.663, 7.451], [6.994, 4.564, 13.626], [6.298, 7.531, 6.703], [7.775, 3.776, 19.029], [6.436, 1.705, 23.949], [5.585, 8.747, 17.823], [4.998, 1.704, 22.423], [3.234, 6.852, 13.701], [10.254, 5.199, 22.419], [6.111, 10.453, 22.136], [8.881, 5.198, 23.887], [3.585, 6.959, 21.944], [10.248, 1.703, 22.42], [8.561, 5.363, 16.859], [4.996, 8.705, 22.429], [3.583, 10.457, 21.941], [7.584, 10.452, 23.521], [8.843, 3.444, 21.936], [8.566, 5.552, 18.885], [7.586, 6.951, 23.521], [7.587, 3.448, 23.519], [5.001, 8.457, 20.232], [6.414, 3.836, 16.282], [3.625, 8.709, 23.901], [0.574, 3.401, 19.845], [5.566, 6.352, 16.793], [8.837, 6.954, 21.937], [8.969, 10.174, 16.672], [8.532, 0.358, 19.705], [1.184, 8.704, 23.948], [10.175, 1.547, 20.281], [2.334, 6.954, 23.526], [6.694, 2.616, 17.876], [6.12, 3.452, 22.128], [7.052, 6.683, 19.153], [1.947, 2.826, 14.575], [3.725, 3.849, 19.714], [0.87, 3.451, 22.128], [6.442, 5.2, 23.949], [2.028, 0.118, 19.869], [9.109, 9.392, 13.413], [4.96, 5.28, 20.371], [2.336, 3.451, 23.522], [2.551, 7.728, 18.285], [10.33, 6.726, 18.188], [0.863, 6.953, 22.135], [1.788, 3.422, 11.338], [0.861, 10.454, 22.135], [5.131, 6.753, 18.832], [2.332, 10.455, 23.525], [8.877, 8.704, 23.892], [0.496, 5.022, 15.852], [6.347, 7.941, 15.924], [3.627, 1.704, 23.897], [3.592, 3.45, 21.94], [4.268, 4.628, 16.253], [6.112, 6.954, 22.138], [1.19, 5.201, 23.948], [10.248, 8.704, 22.421], [5.003, 5.201, 22.424], [8.202, 1.262, 17.91], [1.482, 7.776, 14.753], [10.048, 5.156, 20.286], [8.833, 10.454, 21.934], [0.938, 8.848, 20.274], [3.973, 5.122, 18.184], [6.437, 8.703, 23.951], [2.265, 2.207, 19.979], [3.206, 5.921, 15.392], [1.184, 1.707, 23.95], [8.474, 8.002, 16.353], [1.297, 6.976, 19.525], [7.026, 7.059, 14.309], [3.63, 5.202, 23.893], [8.877, 1.698, 23.894], [1.873, 9.155, 16.939], [9.874, 6.519, 15.974], [6.551, 0.099, 19.575], [9.208, 9.519, 18.562], [5.041, 2.557, 18.943], [0.319, 3.81, 10.011], [2.473, 9.664, 11.342], [3.147, 1.214, 11.935], [3.921, 10.494, 19.028], [2.955, 3.002, 16.971], [1.974, 4.944, 19.846], [9.902, 1.506, 15.987], [0.323, 8.927, 13.67], [1.159, 2.148, 12.508], [10.362, 3.828, 13.07], [1.023, 2.573, 16.213], [4.565, 8.331, 14.962], [3.695, 1.114, 17.346], [3.029, 10.327, 15.826], [0.125, 9.388, 15.921], [0.675, 0.823, 13.747], [5.02, 0.262, 14.156], [0.204, 3.235, 17.945], [1.58, 0.371, 18.011]]}, "structure_after_r2SCAN": {"cell_angstrom": [10.5, 10.5, 29.0], "elements": "Si O O Si Si Si Si O O Si Si O Si O O O O O O Si O O Si O O O O Si O Si O Si O O O O O O Si O O O Si O Si O Si Si O Si O Si Si O O Si O O O O O O O Si O Si O O O O O O O O O Hf Hf Hf O O O Hf O Hf O Hf O Hf Hf Hf O O O Hf O O Hf Hf O O Hf Hf O O O Hf O O Hf O O Hf O O O O O Hf Hf O O Hf O O Hf O O Hf Hf O O O O O O O O O O O Hf O O O Mg U O O O Mg Mg O O O O O U U O U O Mg O O O O O O", "tags": "000110000011010101110110011001011111011101001111100011011110010010101010121212222212222122112112112121211122111211212122112212222111211211211122111111111111111111111111", "positions_angstrom": [[0.76, 0.581, 5.742], [4.452, 4.374, 7.908], [8.65, 3.185, 6.631], [4.295, 1.806, 10.892], [0.292, 7.271, 10.495], [4.683, 7.5, 6.441], [5.706, 1.906, 5.834], [0.191, 9.733, 6.449], [2.17, 0.05, 5.089], [8.631, 1.666, 6.042], [7.681, 7.56, 10.579], [7.157, 6.976, 9.152], [9.533, 9.768, 7.591], [3.057, 9.356, 13.046], [4.379, 6.017, 5.829], [0.124, 5.74, 11.13], [1.183, 1.844, 6.667], [10.284, 2.113, 10.557], [10.109, 6.684, 13.668], [6.327, 3.615, 14.653], [5.341, 3.475, 5.57], [5.957, 10.307, 9.044], [6.742, 6.174, 13.189], [3.704, 10.429, 7.344], [3.813, 7.754, 7.797], [5.411, 1.372, 16.585], [1.261, 7.382, 9.187], [9.352, 4.511, 7.235], [2.787, 3.875, 5.931], [0.428, 5.527, 12.775], [4.206, 8.718, 5.451], [5.149, 9.776, 19.056], [10.244, 10.165, 9.005], [7.135, 10.171, 15.601], [4.746, 3.691, 14.436], [8.29, 0.476, 10.534], [7.197, 1.58, 5.292], [0.626, 10.519, 11.371], [3.433, 4.179, 9.128], [7.499, 6.501, 11.794], [8.646, 0.603, 7.284], [4.22, 3.342, 10.313], [1.56, 3.396, 6.878], [2.054, 3.38, 8.424], [2.974, 7.317, 9.184], [5.152, 6.366, 12.99], [6.134, 0.906, 15.202], [3.859, 9.868, 14.375], [3.442, 8.302, 10.329], [7.62, 7.162, 7.59], [9.89, 1.242, 5.049], [4.726, 0.668, 8.375], [6.74, 10.468, 10.463], [1.014, 8.071, 11.734], [8.622, 8.436, 7.587], [9.919, 0.54, 10.338], [9.284, 7.844, 10.356], [3.714, 1.006, 9.578], [5.767, 1.121, 11.208], [9.582, 4.357, 8.831], [0.354, 4.46, 6.6], [6.884, 8.93, 11.011], [4.675, 0.869, 5.115], [4.265, 4.461, 6.284], [6.995, 2.13, 14.566], [3.661, 10.243, 5.719], [3.09, 5.696, 9.57], [8.454, 5.859, 7.006], [2.011, 5.788, 12.86], [5.608, 1.663, 7.451], [7.121, 4.651, 13.703], [6.298, 7.531, 6.703], [7.681, 3.926, 18.961], [6.191, 1.88, 23.841], [5.391, 8.883, 17.703], [4.753, 1.879, 22.315], [3.372, 7.01, 13.532], [10.008, 5.374, 22.311], [5.865, 10.628, 22.028], [8.636, 5.373, 23.779], [3.339, 7.134, 21.836], [10.003, 1.879, 22.312], [8.37, 5.505, 16.832], [4.75, 8.88, 22.321], [3.337, 10.632, 21.833], [7.338, 10.628, 23.413], [8.597, 3.619, 21.828], [8.334, 5.746, 18.859], [7.341, 7.127, 23.414], [7.342, 3.624, 23.411], [4.788, 8.614, 20.126], [6.308, 3.948, 16.309], [3.38, 8.884, 23.793], [0.362, 3.562, 19.752], [5.39, 6.464, 16.694], [8.591, 7.129, 21.829], [8.933, 10.263, 16.67], [8.368, 0.498, 19.646], [0.939, 8.879, 23.84], [9.933, 1.756, 20.18], [2.088, 7.129, 23.418], [6.545, 2.709, 17.901], [5.874, 3.627, 22.02], [6.767, 6.793, 19.068], [1.937, 2.925, 14.536], [3.529, 3.944, 19.605], [0.625, 3.627, 22.02], [6.197, 5.375, 23.841], [1.899, 0.244, 19.726], [9.22, 9.403, 13.219], [4.656, 5.468, 20.266], [2.09, 3.627, 23.414], [2.554, 7.717, 18.257], [10.218, 6.889, 18.078], [0.617, 7.129, 22.027], [1.803, 3.506, 11.29], [0.615, 10.63, 22.027], [4.813, 6.878, 18.727], [2.086, 10.63, 23.417], [8.632, 8.879, 23.784], [0.288, 5.22, 15.8], [6.253, 8.044, 15.936], [3.381, 1.879, 23.79], [3.346, 3.625, 21.832], [4.188, 4.734, 16.128], [5.866, 7.13, 22.03], [0.944, 5.376, 23.84], [10.002, 8.88, 22.313], [4.757, 5.376, 22.316], [8.079, 1.385, 17.832], [1.728, 8.055, 14.622], [9.871, 5.341, 20.185], [8.588, 10.63, 21.826], [0.887, 8.983, 20.16], [3.809, 5.164, 18.046], [6.192, 8.878, 23.843], [2.031, 2.343, 19.842], [3.2, 6.028, 15.195], [0.939, 1.882, 23.842], [8.257, 8.137, 16.579], [1.168, 7.089, 19.464], [7.256, 7.1, 14.439], [3.385, 5.378, 23.785], [8.631, 1.874, 23.786], [1.838, 9.138, 16.756], [9.614, 6.708, 15.945], [6.405, 0.201, 19.455], [9.167, 9.682, 18.57], [4.978, 2.69, 19.081], [0.346, 3.931, 10.003], [2.566, 9.78, 11.148], [3.179, 1.369, 11.98], [3.79, 10.667, 18.908], [2.808, 3.069, 16.904], [1.779, 5.069, 19.724], [9.966, 1.444, 15.973], [0.43, 9.024, 13.567], [1.143, 2.221, 12.426], [10.478, 4.004, 13.128], [0.879, 2.856, 16.08], [4.619, 8.471, 14.797], [3.498, 1.127, 17.137], [2.969, 10.369, 15.633], [-0.052, 9.124, 15.852], [0.572, 0.953, 13.686], [5.05, 0.431, 14.104], [0.07, 3.378, 17.796], [1.483, 0.366, 17.836]]}, "run_times": ["melt and quench of 2 cells with the learned potential PET-MAD, 64 runs (168 atoms): 2,465 to 4,937 s each on 4 vCPUs (AMD EPYC, Intel Xeon).", "r²SCAN relaxation, 128 runs (168 atoms): 427 to 2,432 s each on 16 vCPUs (AMD EPYC, Intel Xeon).", "HSE06 single point, 4 runs (168 atoms): 837 to 1,033 s each on 16 vCPUs (AMD EPYC)."]}